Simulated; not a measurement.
{"title": "AsH₂C(CH₃)₃(g) + Cl* → AsHC(CH₃)₃* + HCl(g), at a surface In atom on InP(110)", "sort": "exchange with a surface group", "process": "epitaxy on InP from the vapour, or its doping, pretreatment or contamination", "equation": "AsH₂C(CH₃)₃(g) + Cl* → AsHC(CH₃)₃* + HCl(g)", "surface": "InP(110): unreconstructed, and the face of cleavage rather than the usual one of growth. It is clean but for the reacting site. The site is two bonded surface atoms (In and P), of which the first bears Cl and the second H. The step takes place at the first of those two atoms. In the equation, * marks a group on the surface.", "molecules": ["tert-butylarsine"], "series": [{"series": "exchange with a surface group, as the reaction changes (crystal: InP; face: (110); cover of the other sites: none; other atom's group: H; at a surface In atom)", "what_changes": "the reaction", "here": "AsH₂C(CH₃)₃(g) + Cl* → AsHC(CH₃)₃* + HCl(g)"}, {"series": "exchange with a surface group, as the face changes (reaction: AsH₂C(CH₃)₃(g) + Cl* → AsHC(CH₃)₃* + HCl(g); crystal: InP; cover of the other sites: none; other atom's group: H; at a surface In atom)", "what_changes": "the face", "here": "(110)"}, {"series": "exchange with a surface group, as the crystal changes (reaction: AsH₂C(CH₃)₃(g) + Cl* → AsHC(CH₃)₃* + HCl(g); face: (110); cover of the other sites: none; other atom's group: H)", "what_changes": "the crystal", "here": "InP, at a surface In atom"}], "method": {"slab": "The slab has 5 atomic layers, and was built at the bulk's r²SCAN+rVV10 lattice constants. Its lowest layer is held, as is the underside's ending of H. The top's reconstruction and cover were chosen, and weren't tested against others. For this record DFT relaxed all but the 24 held atoms of the slab's 74 (In₃₀P₃₀H₁₃Cl), in a periodic cell of 12.49 by 11.77 Å at 90° (1.47 nm²) that is 27.5 Å high.", "dft": "Plane-wave PAW DFT in our DFT code, with a cutoff of 510 eV (around which the plane waves fade out), a 2×2 mesh of k-points shifted from Γ by 0.5 and 0.5 of a step, Gaussian smearing of 0.02 eV and a dipole correction. Each gas is one molecule in a box, at the same cutoff. Structures were converged on r²SCAN+rVV10's own forces, to 0.03 eV/Å unless a doubt says otherwise, by our optimiser, in which a learned potential only chooses the next point. Each energy is then a single point with a search for lower electronic states, magnetic ones included. The values in HSE06-D3(BJ), rev-vdW-DF2, RPBE and ωB97M-V are such single points on r²SCAN+rVV10's structures, and not those methods' own minima or saddles. RPBE has no dispersion term, so can put a state that dispersion binds, as it does a large adsorbed molecule, far too high.", "search": "Paths were searched with the potential PET-MAD (PET-MAD-S 1.6, learned from r²SCAN without spin), with D3(BJ) added. From 3 choices of reacting atoms it relaxed 80 poses with the bonds half made, tried to climb from 15 of them to saddles, and drove the bonds from 10 other starts, and found 8 paths, repeats included. A first search, which drew the gas to the group's own site, gave a higher path. This one drew it to the bare atoms beside that site. One of the lowest paths was then tried in DFT. A lower path, or another reaction altogether, may exist. Any barrier between the gas and the path's start wasn't searched for in DFT.", "zero_point_terms": "They are harmonic, from the vibrations of 13 atoms at and around the reacting bonds, with all the others held. Each is for r²SCAN+rVV10's own states, and needn't suit a method whose value is between others. None is given for a value whose free molecule isn't wholly among those atoms.", "warnings": "The optimiser's points go through the program's interface for dynamics, which can warn of a trajectory's energy whenever the search jumps to an unrelated structure. A real change of electronic state at a given structure shows against its single point, and is then listed as a doubt."}, "known_errors": ["This sort of step hasn't been checked against measurements. Where 17 of our saddles' energies from the gas were set against experiments, mostly for small molecules on silicon and metals, r²SCAN+rVV10 was off by 0.38 eV on average (70% of their mean size), and too low in 16. On the same structures the error was 0.30 eV (55%) in rev-vdW-DF2, 0.28 eV (51%) in RPBE.", "In 94 random steps of this kind, a second search with two to four times the tries found a path more than 0.1 eV lower, or one with no barrier, in 6, where barriers averaged 1.0 eV. Six slower ones hadn't ended, and neither search can find a mechanism that wasn't among its routes.", "On our structures, mostly of non-metals, VASP's single points repeated 133 of r²SCAN+rVV10's barriers to 0.008 eV on average (1% of their mean size), and 159 reaction energies to 0.012 eV (1%). A finer k-mesh moved such values by under 0.01 eV on average (under 1%), and by 0.17 eV at most.", "Energies are electronic ones, extrapolated to no smearing, with no zero-point, thermal or entropy terms and no spin–orbit coupling. They hold for this slab and coverage, and the slab's size wasn't varied for this case."], "reacting_bonds": {"site_and_mechanism": "the molecule's H atom bonds to the surface group's Cl atom, and the rest of the molecule stays on the surface", "bonds_to_form": ["H89–Cl74"], "bonds_to_break": ["As75–H89"], "pairs_that_the_search_drew_together": ["As75–In7"], "bonds_free_to_break_or_stay": ["In8–Cl74"]}, "outcome": "No saddle was found. The atoms were dragged into the product's bonding, and fell out of it when they were let go. So as far as it was followed, the step needs only the rise to the products apart. The rest of the way to the gas wasn't calculated.", "values": [{"quantity": "rise with no saddle", "definition": "The energy of the products apart less that of the path's start. r²SCAN+rVV10 found no saddle on the way. The other methods didn't test for one.", "eV": {"r²SCAN+rVV10": 1.71, "HSE06-D3(BJ)": 1.77, "rev-vdW-DF2": 1.47, "RPBE": 1.06, "ωB97M-V": 1.75}, "agreement": "The slab's 4 methods with dispersion span 0.30 eV, or 18% of r²SCAN+rVV10's value.", "zero_point_term_to_add_eV": {"r²SCAN+rVV10": -0.07}}, {"quantity": "adsorption energy", "definition": "The energy of the path's start less that of the reactants apart. It's negative where the gas binds, before it reacts. Only places near the reacting sites were searched.", "eV": {"r²SCAN+rVV10": -1.23, "HSE06-D3(BJ)": -1.47, "rev-vdW-DF2": -1.05, "RPBE": -0.29, "ωB97M-V": -1.3}, "agreement": "The slab's 4 methods with dispersion agree on the sign, and span 0.42 eV, or 34% of r²SCAN+rVV10's value. RPBE, without dispersion, has the same sign as r²SCAN+rVV10."}, {"quantity": "reaction energy", "definition": "The energy of the products apart less that of the reactants apart. It's negative where the step releases energy. The surface after was relaxed from this path's end, and may not be in its lowest form.", "eV": {"r²SCAN+rVV10": 0.48, "HSE06-D3(BJ)": 0.3, "rev-vdW-DF2": 0.42, "RPBE": 0.78, "ωB97M-V": 0.46}, "agreement": "The slab's 4 methods with dispersion agree on the sign, and span 0.18 eV, or 38% of r²SCAN+rVV10's value. RPBE, without dispersion, has the same sign as r²SCAN+rVV10."}], "notes": ["A separate search over sites and conformers found no product of this equation alone that lies more than 0.05 eV below this path's."], "states": {"about": "All of these are r²SCAN+rVV10's, unless a key names another method. An atom's number is its place in the cell, and a bonded neighbour is any atom within about 1.3 times the sum of the covalent radii, which at a saddle can be a mere contact. Energies count from the surface before the step, with any arriving gas far away. Stiff vibrations are the harmonic ones above 1300 cm⁻¹, of the atoms around the reacting bonds alone. A slab's gap and edges are those of the whole thin slab at its k-points, surface states and underside included, so they aren't the material's own. Those points omit Γ, so they can overstate even the slab's gap, and serve only to compare states. Where a molecule has no bound empty level, its LUMO is a state of its box. The dipole is the whole cell's, and is positive where its positive end is on top.", "in_order": [{"state": "the surface before the step", "is": "a minimum", "lengths_Å": {"In8–Cl74": 2.38}, "stiff_vibrations_per_cm": [2400], "bonded_neighbours_Å": {"In7": "P6 2.47, P19 2.49, P4 2.54", "In8": "Cl74 2.38, P5 2.52, P20 2.55, P4 2.63", "Cl74": "In8 2.38"}, "bader_charges_e": {"In7": 0.9, "In8": 1.14, "Cl74": -0.64}, "gap_eV": {"r²SCAN+rVV10": 2.02, "HSE06-D3(BJ)": 2.45}, "band_edges_from_the_vacuum_eV": {"r²SCAN+rVV10": {"highest_filled": -5.91, "lowest_empty": -3.88}, "HSE06-D3(BJ)": {"highest_filled": -6.13, "lowest_empty": -3.69}}, "dipole_e_Å": -0.27}, {"state": "the arriving gas", "is": "a molecule of AsC₄H₁₁", "lengths_Å": {"As75–H89": 1.52}, "stiff_vibrations_per_cm": [2159, 2173], "bonded_neighbours_Å": {"As75": "H90 1.52, H89 1.52, C76 2.01", "H89": "As75 1.52"}, "bader_charges_e": {"As75": 0.73, "H89": -0.27}, "homo_lumo_gap_eV": {"r²SCAN+rVV10": 5.76, "HSE06-D3(BJ)": 5.99}}, {"state": "the path's start", "is": "a minimum", "energy_eV": -1.23, "lengths_Å": {"H89–Cl74": 4.39, "As75–H89": 1.5, "As75–In7": 2.75, "In8–Cl74": 2.41}, "stiff_vibrations_per_cm": [2233, 2263, 2390], "bonded_neighbours_Å": {"In7": "P6 2.51, P19 2.52, P4 2.57, As75 2.75", "In8": "Cl74 2.41, P5 2.52, P20 2.55, P4 2.61", "Cl74": "In8 2.41", "As75": "H89 1.50, H90 1.50, C76 1.99, In7 2.75", "H89": "As75 1.50"}, "bader_charges_e": {"In7": 0.93, "In8": 1.12, "Cl74": -0.67, "As75": 0.68, "H89": -0.19, "sum over the atoms from the gas": 0.21}, "gap_eV": {"r²SCAN+rVV10": 2.06, "HSE06-D3(BJ)": 2.48}, "dipole_e_Å": 0.45}, {"state": "the path's end", "is": "no minimum, but the point to which the atoms were dragged", "energy_eV": 0.44, "lengths_Å": {"H89–Cl74": 1.28, "As75–H89": 4.96, "As75–In7": 2.63, "In8–Cl74": 7.03}}, {"state": "the surface after the step", "is": "a minimum", "lengths_Å": {"As75–In7": 2.62}, "stiff_vibrations_per_cm": [2114, 2392], "bonded_neighbours_Å": {"In7": "P6 2.55, P19 2.58, P4 2.68, As75 2.62", "In8": "P5 2.47, P20 2.50, P4 2.53", "As75": "H90 1.53, C76 2.03, In7 2.62"}, "bader_charges_e": {"In7": 0.87, "In8": 0.89, "As75": 0.26}, "gap_eV": {"r²SCAN+rVV10": 1.98, "HSE06-D3(BJ)": 2.41}, "band_edges_from_the_vacuum_eV": {"r²SCAN+rVV10": {"highest_filled": -5.4, "lowest_empty": -3.42}, "HSE06-D3(BJ)": {"highest_filled": -5.65, "lowest_empty": -3.23}}, "dipole_e_Å": 0.12}, {"state": "the leaving gas", "is": "a molecule of HCl", "lengths_Å": {"H89–Cl74": 1.28}, "stiff_vibrations_per_cm": [2971], "bonded_neighbours_Å": {"Cl74": "H89 1.28", "H89": "Cl74 1.28"}, "bader_charges_e": {"Cl74": -0.29, "H89": 0.29}, "homo_lumo_gap_eV": {"r²SCAN+rVV10": 7.77, "HSE06-D3(BJ)": 8.29}}]}, "structures": {"about": "Positions in Å of the reacting groups and the atoms that hold them, with the vacuum along +z. The slab is periodic in its plane, so two bonded atoms may be printed a cell apart. The minima and saddles are r²SCAN+rVV10's.", "the path's start": "P4 2.09 4.42 15.59; P5 6.25 4.09 16.01; P6 -2.10 4.10 15.98; In7 -0.17 5.64 15.57; In8 4.35 5.71 15.72; P19 0.00 7.28 13.66; P20 4.17 7.25 13.70; Cl74 4.09 7.07 17.70; As75 0.02 7.19 17.83; C76 -1.32 6.95 19.28; C77 -1.15 5.53 19.81; H78 -1.88 5.36 20.61; H79 -1.33 4.79 19.04; H80 -0.16 5.37 20.23; C81 -1.05 7.99 20.37; H82 -1.77 7.85 21.18; H83 -0.04 7.88 20.79; H84 -1.16 9.00 19.99; C85 -2.71 7.15 18.68; H86 -3.46 7.04 19.46; H87 -2.82 8.13 18.23; H88 -2.91 6.39 17.92; H89 0.01 8.68 17.62; H90 1.33 7.06 18.56", "the surface after the step": "P4 2.04 4.40 15.55; P5 6.27 4.11 16.00; P6 -2.08 4.14 16.02; In7 -0.18 5.84 15.92; In8 4.32 5.46 15.31; P19 -0.02 7.22 13.74; P20 4.16 7.31 13.64; As75 0.91 6.74 18.14; C76 -0.56 7.50 19.30; C77 -0.32 6.98 20.71; H78 -1.02 7.46 21.40; H79 -0.47 5.90 20.77; H80 0.69 7.20 21.06; C81 -0.39 9.01 19.26; H82 -1.15 9.49 19.90; H83 0.59 9.32 19.62; H84 -0.52 9.41 18.25; C85 -1.96 7.10 18.82; H86 -2.71 7.51 19.51; H87 -2.17 7.51 17.83; H88 -2.08 6.02 18.79; H90 0.73 5.31 18.64"}, "run_times": ["relaxations with the learned potential PET-MAD and D3(BJ) (74 atoms): 25 s on 8 vCPUs (AMD EPYC).", "search for the step's paths with the learned potential PET-MAD and D3(BJ), 2 runs (90 atoms): 993 to 2,627 s each on 16 vCPUs (Intel Xeon).", "r²SCAN+rVV10 relaxation in our DFT code, with the learned potential PET-MAD choosing the steps, 12 runs (74 to 90 atoms): 44 to 475 s each on 16 vCPUs (AMD EPYC, Intel Xeon).", "r²SCAN+rVV10 single point in our DFT code, with a search for lower electronic states, 16 runs (74 to 90 atoms): 114 to 370 s each on 16 vCPUs (AMD EPYC, Intel Xeon).", "r²SCAN+rVV10 relaxation of a molecule in our DFT code, with the learned potential PET-MAD choosing the steps, 3 runs (2 to 16 atoms): 14 to 46 s each on 8 vCPUs (AMD EPYC, Intel Xeon).", "r²SCAN+rVV10 single point of a molecule in our DFT code, with a search for lower electronic states, 3 runs (2 to 16 atoms): 13 to 24 s each on 8 vCPUs (AMD EPYC, AMD EPYC 9755).", "r²SCAN+rVV10 search for saddles and their ends in our DFT code, with the learned potential PET-MAD choosing the steps, 2 runs (90 atoms): 1,848 to 2,171 s each on 16 vCPUs (AMD EPYC, Intel Xeon).", "rev-vdW-DF2 single point of a molecule in our DFT code, with a search for lower electronic states, 3 runs (2 to 16 atoms): 10 to 23 s each on 8 vCPUs (AMD EPYC, Intel Xeon).", "RPBE single point of a molecule in our DFT code, with a search for lower electronic states, 3 runs (2 to 16 atoms): 5 to 15 s each on 8 vCPUs (AMD EPYC, AMD EPYC 9755).", "HSE06-D3(BJ) single point of a molecule in our DFT code, with a search for lower electronic states, 3 runs (2 to 16 atoms): 10 to 27 s each on 8 vCPUs (AMD EPYC, Intel Xeon).", "ωB97M-V single point of a molecule in our DFT code, with a search for lower electronic states, 3 runs (2 to 16 atoms): 38 to 60 s each on 8 vCPUs (AMD EPYC, AMD EPYC 9755, Intel Xeon).", "rev-vdW-DF2 single point in our DFT code, with a search for lower electronic states (74 atoms): 99 s on 16 vCPUs (AMD EPYC 9755).", "RPBE single point in our DFT code, with a search for lower electronic states (74 atoms): 110 s on 16 vCPUs (Intel Xeon).", "HSE06-D3(BJ) single point in our DFT code, with a search for lower electronic states (74 atoms): 21 s on one H100.", "ωB97M-V single point in our DFT code, with a search for lower electronic states (74 atoms): 61 s on one H100.", "rev-vdW-DF2 single points on 2 structures in our DFT code, with a search for lower electronic states, 2 runs (90 atoms): 235 to 341 s each on 16 vCPUs (Intel Xeon, Intel Xeon 6975P-C).", "RPBE single points on 2 structures in our DFT code, with a search for lower electronic states, 2 runs (90 atoms): 174 to 299 s each on 16 vCPUs (Intel Xeon, Intel Xeon 6975P-C).", "HSE06-D3(BJ) single points on 2 structures in our DFT code, with a search for lower electronic states, 2 runs (90 atoms): 44 to 45 s each on one H100.", "ωB97M-V single points on 2 structures in our DFT code, with a search for lower electronic states, 2 runs (90 atoms): 133 to 135 s each on one H100.", "r²SCAN+rVV10 force constants by finite differences in our DFT code, 6 runs (74 to 90 atoms): 366 to 1,900 s each on 16 vCPUs (AMD EPYC, Intel Xeon).", "r²SCAN+rVV10 force constants by finite differences in our DFT code, 3 runs (2 to 16 atoms): 20 to 74 s each on 8 vCPUs (AMD EPYC, AMD EPYC 9755).", "search for the lowest product with the learned potential PET-MAD and D3(BJ) (90 atoms): 309 s on 16 vCPUs (Intel Xeon)."]}